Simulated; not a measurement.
{"formula": "HfMoSb4", "space_group": "Cm", "property": "relaxed structure and formation energy", "method": {"name": "r²SCAN", "program": "dft", "known_error": "On compounds other than oxides and halides in our tests, it missed measured formation enthalpies by 0.06 eV per atom and volumes by 1.6% on average. Its competing phases and elements may have used one too. Put on one zero, their energies agreed within 0.13 meV per atom in nine of ten, but about one magnetic run in fifty ended in another state."}, "notes": ["A learned potential took the relaxation's first steps, and DFT finished it. No distortion of lower symmetry was looked for, except any that an order of spins or orbitals brings, so the crystal may be unstable against one.", "The values with spin–orbit coupling rest on a further run, with no atom moved. All the others leave it out.", "The hull is built from a list of measured and predicted phases of these elements, in the same method. Most of those were relaxed by a learned potential and then loosely by DFT, which in a few left the potential's cell as it was.", "In our tests the cohesive energies of 22 transition metals missed by 0.4 eV per atom on average, and a compound carries its elements' errors in proportion.", "A label such as Sb1 counts that element's sites, in the structure's order.", "The formation energy is relative to hcp Hf, bcc Mo and rhombohedral Sb.", "Our list of phases has no other structure of this formula, so none was compared.", "The relaxed crystal is itself among the listed phases, one from the Materials Project."], "caution": "Some of these results are doubtful; see the notes after them.", "values": {"formation_energy_eV_per_atom": -0.239, "energy_above_hull_meV_per_atom": 0, "cohesive_energy_eV_per_atom": 3.93, "band_gap_eV": 0.0, "states_at_fermi_level_per_eV_per_atom": 0.07, "unenhanced_sommerfeld_coefficient_mJ_per_K2_per_mol_of_atoms": 0.17, "density_g_per_cm3": 9.12, "volume_Å3_per_atom": 23.12, "magnetic_order": "none", "formation_energy_with_spin_orbit_eV_per_atom": -0.238, "band_gap_with_spin_orbit_eV": 0.0, "states_at_fermi_level_with_spin_orbit_per_eV_per_atom": 0.08, "dimensions_of_bonding": 3, "is_polar": true, "nearest_neighbours_Å": {"Mo–Sb": 2.8, "Sb–Sb": 2.83, "Hf–Sb": 2.94}, "neighbours": {"Hf": "8 Sb at 2.94 to 3.01 Å, 1 Mo at 3.21 Å and 2 Hf at 3.66 Å", "Mo": "8 Sb at 2.80 to 3.02 Å and 1 Hf at 3.21 Å", "Sb1": "3 Sb (1 at 2.83 and 2 at 3.04 Å), 1 Mo at 2.85 Å and 2 Hf at 2.94 Å", "Sb2": "3 Mo (2 at 2.91 and 1 at 3.02 Å), 2 Hf at 2.98 Å and 3 Sb (1 at 3.28 and 2 at 3.29 Å)", "Sb3": "2 Mo at 2.87 Å, 3 Hf (2 at 2.98 and 1 at 3.01 Å) and 3 Sb (1 at 3.28 and 2 at 3.29 Å)", "Sb4": "2 Mo at 2.80 Å, 3 Sb (1 at 2.83 and 2 at 3.04 Å) and 1 Hf at 2.97 Å"}, "shortest_distances_of_other_pairs_Å": {"Mo–Mo": 3.66}, "lowest_mixture_of_other_formulas": [{"formula": "HfSb2", "space_group": "Pnnm", "share_of_atoms": 0.5, "formation_energy_eV_per_atom": -0.47, "structure_is_from": "the Materials Project"}, {"formula": "Sb", "share_of_atoms": 0.333}, {"formula": "Mo", "share_of_atoms": 0.167}], "energy_above_that_mixture_meV_per_atom": -5}, "structure": {"cell": {"a": 10.316, "b": 3.664, "c": 8.443, "beta": 119.63}, "sites": [["Hf", "2a", 0, 0, 0], ["Mo", "2a", 0.3042, 0, 0.3831], ["Sb", "2a", 0.2925, 0, 0.7136], ["Sb", "2a", 0.5609, 0, 0.3074], ["Sb", "2a", 0.7565, 0, 0.0976], ["Sb", "2a", 0.9952, 0, 0.6449]], "relaxed_in": "r²SCAN", "before_relaxation": {"source": "a calculated one from the Materials Project", "space_group": "Cm", "cell": {"a": 10.318, "b": 3.667, "c": 8.435, "beta": 119.71}, "sites": [["Hf", "2a", 0, 0, 0], ["Mo", "2a", 0.3039, 0, 0.3827], ["Sb", "2a", 0.2924, 0, 0.7139], ["Sb", "2a", 0.5604, 0, 0.3069], ["Sb", "2a", 0.7557, 0, 0.0966], ["Sb", "2a", 0.9949, 0, 0.6446]]}}, "notes_on_the_results": {"notes": ["The states at the Fermi level are averaged over about 0.1 eV. Its bands overlap so little that this average may be what gives it most of them, so they and the Sommerfeld coefficient are only rough.", "No lower state came from starting with parallel or opposed spins.", "Any gap is under 0.05 eV, as the valence and conduction bands touch or nearly do. They are at most 0.03 eV apart.", "With spin–orbit coupling it has no gap, as the valence and conduction bands touch.", "Its bands, in r²SCAN, touch or overlap only slightly, and that functional can close a real gap."]}, "run_times": {"relaxation_and_ground_state": ["r²SCAN single point, 15 runs: from 6 s (6 atoms, 128 k-points, light settings) to 54 s (12 atoms, 60 k-points, spin-polarised, light settings) on 4 vCPUs, summing to 5.3 min.", "r²SCAN single point, 3 runs (spin-polarised, light settings): from 15 s (12 atoms, 60 k-points) to 29 s (24 atoms, 32 k-points) on 16 vCPUs (AMD EPYC), summing to 66 s.", "r²SCAN relaxation (6 atoms, 144 k-points, 7 steps): 26 s on 4 vCPUs (Intel Xeon 6975P-C).", "r²SCAN single point with band energies, 2 runs (6 atoms, 180 k-points): 17 s (bands at 254 k-points) and 37 s (bands at 1,432 k-points) on 16 vCPUs (AMD EPYC).", "r²SCAN single point with band energies, 5 runs (6 atoms, 180 k-points): from 17 s (bands at 71 k-points) to 25 s (bands at 82 k-points) on 4 vCPUs (AMD EPYC), summing to 99 s.", "r²SCAN single point with density of states (6 atoms, 144 k-points, 1,152-point k-mesh for the density of states): 14 s on 16 vCPUs (AMD EPYC).", "r²SCAN+SOC single point with density of states (6 atoms, 144 k-points, 1,152-point k-mesh for the density of states): 79 s on 16 vCPUs (AMD EPYC).", "r²SCAN+SOC single point with band energies (6 atoms, 144 k-points, bands at 14 k-points): 16 s on 16 vCPUs (AMD EPYC).", "Together these used 90 vCPU-minutes."]}}